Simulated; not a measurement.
{"formula": "Tl3CeDy2S6", "space_group": "C2/m", "property": "relaxed structure and formation energy", "method": {"name": "r²SCAN+rVV10", "program": "Our DFT code, and our DFT code for spin–orbit coupling", "known_error": "On compounds with a large volume per atom in our tests, it missed measured formation enthalpies by 0.06 eV per atom and volumes by 1.7% on average. Its competing phases and elements may have used any of our builds. Put on one zero, their energies agreed within 0.13 meV per atom in nine of ten, but about one magnetic run in fifty ended in another state."}, "notes": ["A learned potential took the relaxation's first steps, and DFT finished it. No distortion of lower symmetry was looked for, except any that an order of spins or orbitals brings, so the crystal may be unstable against one.", "The values with spin–orbit coupling rest on a further run, with no atom moved and the spins started along c. All the others leave it out. In our tests on six compounds, our DFT code and VASP differed by 0.01 eV per atom on average in the coupling's effect on the formation energy.", "The hull is built from a list of measured and predicted phases of these elements, in the same method. Most of those were relaxed by a learned potential and then loosely by DFT, which in a few left the potential's cell as it was.", "A label such as Tl1 counts that element's sites, in the structure's order.", "Our list of phases has no other structure of this formula, so none was compared.", "Dy is calculated as trivalent, with its 4f electrons held in the core, so their moment and levels are left out. Its PAW file is pslibrary's, regenerated with an added f projector that was set by agreement with VASP.", "Its gap is called direct or indirect in the zone of the magnetic cell, which is twice as large as the crystal's primitive cell and folds its bands.", "With spin–orbit coupling a gap in r²SCAN+rVV10 is usually too narrow, so it needn't be nearer the real one than the gap without.", "r²SCAN+rVV10 can choose the wrong magnetic order, or give one to a crystal that really has none.", "The moment on Ce is the spin alone, without the orbital moment, which opposes the spin and is usually larger."], "caution": "Some of these results are doubtful; see the notes after them.", "structure": {"cell": {"a": 7.025, "b": 12.161, "c": 7.79, "beta": 107.47}, "sites": [["Tl", "2a", 0, 0, 0], ["Tl", "4g", 0, 0.335, 0], ["Ce", "2d", 0, 0.5, 0.5], ["Dy", "4h", 0, 0.1667, 0.5], ["S", "4i", 0.2228, 0, 0.7001], ["S", "8j", 0.2397, 0.3279, 0.7028]], "relaxed_in": "r²SCAN+rVV10", "before_relaxation": {"source": "a calculated one from the Alexandria database", "space_group": "C2/m", "cell": {"a": 7.087, "b": 12.271, "c": 7.87, "beta": 107.46}, "sites": [["Tl", "2a", 0, 0, 0], ["Tl", "4g", 0, 0.3339, 0], ["Ce", "2d", 0, 0.5, 0.5], ["Dy", "4h", 0, 0.1666, 0.5], ["S", "4i", 0.2243, 0, 0.6976], ["S", "8j", 0.2373, 0.3291, 0.6993]]}}, "values": {"formation_energy_eV_per_atom": -1.711, "energy_above_hull_meV_per_atom": 4, "band_gap_eV": 0.9, "gap_is_direct": false, "least_direct_gap_eV": 0.92, "density_g_per_cm3": 6.65, "volume_Å3_per_atom": 26.45, "magnetic_order_without_the_4f_moments_of_Dy": "antiferromagnetic", "kind_of_order_is_decided_in_this_method": false, "net_moment_without_the_4f_moments_of_Dy_μB_per_formula_unit": 0.0, "formation_energy_with_spin_orbit_eV_per_atom": -1.673, "band_gap_with_spin_orbit_eV": 0.78, "dimensions_of_bonding": 3, "is_polar": false, "nearest_neighbours_Å": {"Dy–S": 2.74, "Ce–S": 2.84, "Tl–S": 3.18}, "neighbours": {"Tl1": "6 S (2 at 3.18 and 4 at 3.25 Å) [TlS₆ octahedron, angles 77 to 103°]", "Tl2": "6 S (2 at 3.18 and 4 at 3.25 Å) [TlS₆ octahedron, angles 77 to 104°]", "Ce": "6 S (2 at 2.84 and 4 at 2.85 Å) [CeS₆ octahedron, angles 85 to 95°]", "Dy": "6 S (2 at 2.74 and 4 at 2.75 Å) [DyS₆ octahedron, angles 85 to 93°]", "S1": "2 Dy at 2.74 Å, 1 Ce at 2.84 Å and 3 Tl (1 at 3.18 and 2 at 3.25 Å)", "S2": "2 Dy at 2.75 Å, 1 Ce at 2.85 Å and 3 Tl (1 at 3.18 and 2 at 3.25 Å)"}, "lowest_mixture_of_other_formulas": [{"formula": "TlDyS2", "space_group": "R-3m", "share_of_atoms": 0.667, "formation_energy_eV_per_atom": -1.734, "structure_is_from": "the Materials Project"}, {"formula": "TlCeS2", "space_group": "R-3m", "share_of_atoms": 0.333, "formation_energy_eV_per_atom": -1.677, "structure_is_by_analogy": true}], "energy_above_that_mixture_meV_per_atom": 4}, "notes_on_the_results": {"notes": ["Through its 6 S, each Tl shares edges with 6 Tl, 2 Ce and 4 Dy, and corners with 2 Ce and 4 Dy. Through its 6 S, Ce shares edges with 6 Tl and 6 Dy, and corners with 6 Tl. Through its 6 S, Dy shares edges with 6 Tl, 3 Ce and 3 Dy, and corners with 6 Tl.", "The formation energy is relative to hcp Tl, fcc Ce, hcp Dy (with weak ferromagnetic 5d moments in r²SCAN+rVV10; another order or stacking of that metal may lie slightly lower) and orthorhombic S₈.", "Formation energies here have false steps from one lanthanide to the next. The energy above the hull mostly cancels these steps. r²SCAN leaves the 4f electron of trivalent Ce at the Fermi level, which can make an insulator a metal. A partly filled 4f shell has several states in r²SCAN, and a calculation can end in one that is up to 0.1 eV per atom above the lowest. These calculations overstate the lanthanides' contraction. In our r²SCAN tests against measured cells, insulators' volumes were typically 2% too large with Pr or Nd and 1 to 2% too small with Dy to Tm, against 0.5% too large with Y, La or Lu.", "The magnetic order is undecided, since the states that were compared may fill their orbitals differently.", "Beside the open 4f shell of trivalent Ce, the gap in r²SCAN+rVV10 usually opens at the 4f levels, and one of this size was typically a third of HSE06's in our tests.", "The earlier builds can't add it with PAW files that hold 4f electrons in the core. The runs started from the ground state's moments, but not from its filling of the f orbitals, and may have ended in another. The two runs' gaps are 0.86 eV with the coupling and 0.98 eV without it, and the gap that is given adds that change to the ground state's own. The run with the coupling was started afresh, and also from the state without it. The starts ended within 0.1 meV per atom of each other, and the first is given."]}, "run_times": {"relaxation_and_ground_state": ["The learned potential PET-OMat, first guess at the structure, which DFT may not use (12 atoms): 11 s on 4 vCPUs (AMD EPYC).", "Our DFT code, r²SCAN+rVV10 single point, 3 runs (12 atoms, spin-polarised): from 3.2 min (30 k-points) to 11 min (36 k-points, light settings) on 4 vCPUs (Intel Xeon), summing to 23 min.", "Our DFT code, r²SCAN+rVV10 single point, 5 runs (spin-polarised): from 44 s (24 atoms, 20 k-points, light settings) to 2.4 min (24 atoms, 18 k-points, light settings) on 16 vCPUs (Intel Xeon), summing to 6.8 min.", "Our DFT code, r²SCAN+rVV10 relaxation, 2 runs (12 atoms, spin-polarised): 2.2 min (135 k-points, 2 steps) and 2.9 min (63 k-points, 6 steps) on 16 vCPUs (Intel Xeon).", "Our DFT code, r²SCAN+rVV10 relaxation (12 atoms, 180 k-points, spin-polarised, 4 steps): 6.0 min on 32 vCPUs (Intel Xeon).", "Our DFT code, r²SCAN+rVV10 single point (12 atoms, 36 k-points, light settings): 12 s on 4 vCPUs (Intel Xeon).", "Our DFT code, r²SCAN+rVV10 single point, 2 runs (24 atoms, spin-polarised, light settings): 22 s (18 k-points) and 40 s (24 k-points) on 16 vCPUs (Intel Xeon).", "Our DFT code, r²SCAN+rVV10 relaxation (24 atoms, 90 k-points, spin-polarised, 2 steps): 1.7 min on 16 vCPUs (Intel Xeon).", "Our DFT code, r²SCAN+rVV10 relaxation, with its SCF unconverged (12 atoms, 180 k-points, spin-polarised): 4.0 min on 16 vCPUs (Intel Xeon).", "Our DFT code, r²SCAN+rVV10 single point with band energies, 3 runs (24 atoms, 90 k-points, spin-polarised): from 68 s (bands at 60 k-points) to 2.6 min (bands at 129 k-points) on 16 vCPUs, summing to 6.1 min.", "Our DFT code, r²SCAN+rVV10 single point with band energies (24 atoms, 18 k-points, bands at 14 k-points, spin-polarised): 27 s on 16 vCPUs (Intel Xeon).", "Our DFT code, r²SCAN+rVV10+SOC single point with band energies, 2 runs (24 atoms, 18 k-points, bands at 14 k-points, with a search for the band edges over many further k-points): 3.0 min (after an SCF without the coupling) and 3.1 min on 16 vCPUs (Intel Xeon).", "Together these used 13 vCPU-hours."]}}